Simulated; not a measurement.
{"formula": "Ga2Sn2S5", "space_group": "Pna2_1", "property": "Bader charges", "method": {"name": "r²SCAN, with Bader's analysis of the density", "program": "our DFT code", "known_error": "In our tests on over 100 crystals, our DFT code's and VASP's mean charges of an element differed by 0.01 e in the median, and by about 0.3 e at most, in perchlorates, where our DFT code's match a calculation with all the electrons."}, "notes": ["Sites are numbered by element in the order of the structure's list, and are given only where an element's atoms differ by 0.05 e or more.", "A Bader charge is not an oxidation state: in a salt it's usually smaller, and in an alloy it also counts how the atoms share the space.", "Our own script averages the atoms' charges, and gives any maximum of the density on a bond between two like atoms of a non-metal or metalloid to those atoms.", "The values leave out spin–orbit coupling.", "The remaining notes are on the crystal's structure and ground state.", "The gap in r²SCAN is typically 20 to 30% too narrow, by our tests."], "values": {"mean_charges_e": {"Ga": 1.31, "Sn": 1.07, "S": -0.95}, "charges_of_unlike_sites_e": {"S1": -0.98, "S2": -0.98, "S3": -0.93, "S4": -0.93, "S5": -0.93}, "mean_basin_volumes_Å3": {"Ga": 12.5, "Sn": 25.2, "S": 28.5}}, "structure": {"cell": {"a": 12.554, "b": 6.328, "c": 10.973}, "sites": [["Ga", "4a", 0.1815, 0.1546, 0], ["Ga", "4a", 0.2307, 0.6471, 0.1663], ["Sn", "4a", 0.0215, 0.4469, 0.5256], ["Sn", "4a", 0.0377, 0.0496, 0.297], ["S", "4a", 0.0059, 0.1438, 0.0588], ["S", "4a", 0.0597, 0.6469, 0.2416], ["S", "4a", 0.1736, 0.9802, 0.8157], ["S", "4a", 0.2131, 0.4904, 0.6424], ["S", "4a", 0.228, 0.4956, 0.9799]], "relaxed_in": "r²SCAN", "starting_structure": "a measured one from the Crystallography Open Database"}, "ground_state": {"method": "r²SCAN", "program": "our DFT code", "energy_above_hull_meV_per_atom": 0, "magnetic_order": "none"}, "run_times": {"this_property": ["Our DFT code, r²SCAN single point with Bader charges (36 atoms, 54 k-points): 47 s on 16 vCPUs (AMD EPYC)."]}}